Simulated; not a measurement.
{"formula": "NaYbP2O7", "space_group": "P2_1/c", "property": "magnetic ordering temperature, exchange couplings and magnons", "method": {"name": "r²SCAN fit to collinear orders' energies, with a classical Monte Carlo", "program": "The DFT code and UppASD 6.0.2", "known_error": "Our tests had too few crystals with such spins to give its error."}, "notes": ["These values belong to the calculated collinear order, which may well not be the real one, and another order would have others.", "The couplings are from the energies of collinear orders, with the relaxed crystal held. 14 runs were made, in cells of up to 88 atoms. The k-meshes have 9 to 18 points.", "The Curie–Weiss temperature is much rougher than an ordering temperature, and can have the wrong sign where couplings compete.", "With the same couplings, quantum spins S would have mean-field and Curie–Weiss temperatures (S + 1)/S times as large as these classical ones.", "The remaining notes are on the crystal's structure and ground state.", "r²SCAN binds trivalent Yb too weakly, by about 0.6 eV for each Yb atom beyond its usual error, and divalent YbCl₂ by 0.4, in our tests against measurement. It also puts Yb's filled 4f levels too high, which narrows the gap of a compound of divalent Yb or closes it.", "Beside the open 4f shell of trivalent Ce, Eu or Yb, the gap in r²SCAN usually opens at the 4f levels, and was 4 to 8 times too narrow in our tests on five oxides.", "With spin–orbit coupling a gap in r²SCAN is usually too narrow, so it needn't be nearer the real one than the gap without.", "r²SCAN can choose the wrong magnetic order, or give one to a crystal that really has none."], "caution": "Some of these results are doubtful; see the notes after them.", "values": {"curie_temperature_K": null}, "structure": {"cell": {"a": 9.04, "b": 5.336, "c": 13.922, "beta": 116.39}, "sites": [["Na", "4e", 0.0548, 0.225, 0.1939], ["Yb", "4e", 0.2456, 0.237, 0.9766], ["P", "4e", 0.188, 0.7177, 0.118], ["P", "4e", 0.3168, 0.7497, 0.8467], ["O", "4e", 0.0285, 0.7019, 0.621], ["O", "4e", 0.1893, 0.063, 0.5976], ["O", "4e", 0.2098, 0.5336, 0.8528], ["O", "4e", 0.2311, 0.6289, 0.543], ["O", "4e", 0.2297, 0.5016, 0.3397], ["O", "4e", 0.3314, 0.7208, 0.7362], ["O", "4e", 0.4912, 0.738, 0.9336]], "relaxed_in": "r²SCAN", "starting_structure": "a measured one from the Crystallography Open Database"}, "ground_state": {"method": "r²SCAN", "program": "dft", "energy_above_hull_meV_per_atom": 4, "magnetic_order": "ferromagnetic", "kind_of_order_is_decided_in_this_method": false}, "notes_on_the_results": {"notes": ["Because of the f moments of Yb, none of the figures below is given as a value.", "They are fitted to E = −Σ J e·e over pairs of unit vectors, so a positive J favours parallel spins. There are 7 couplings, out to 7.0 Å, which take in those of longer bonds. The fit misses the energies by 0.00 meV per spin, where those energies span 0.21 meV per spin. The spins are Yb 1.0 μB, by the orders' net moments. Spin–orbit coupling is left out, and the functional describes the f moments of Yb badly, so what follows may be far from the truth. One of the orders lies 0.10 meV per spin below the calculated order.", "The chief couplings in meV, each with the first atom's number of such neighbours: Yb–Yb −0.03 (1 at 5.03 Å), −0.02 (1 at 5.18 Å), +0.08 (2 at 5.34 Å), −0.02 (1 at 5.40 Å), −0.02 (1 at 5.53 Å), 0.00 (2 at 6.46 Å), 0.00 (2 at 6.96 Å).", "All of one atom's couplings add up to: Yb +0.07 meV.", "Cooled in UppASD, the model ends in another collinear order, 0.09 meV per spin below this order. That gain is 73.9% of the cooled state's energy. In that state the Yb–Yb pairs at 5.03 Å that are parallel in this order have a mean cosine of −1.00, and the Yb–Yb pairs at 5.53 Å that are parallel in this order have a mean cosine of −1.00.", "In a classical Monte Carlo (UppASD) the cooled state orders at 0.47 K, against 0.98 K in mean field. That state isn't the collinear order that was calculated. In one direction its order has next to no stiffness, since its layers or chains are hardly coupled or since couplings cancel, and a lone layer or chain of such spins never quite orders. So the Monte Carlo's figure is only an estimate: the temperature at which the order spreads across the finite sample that was simulated, or across one of its layers. Whether and where the real crystal orders would depend on its anisotropy and on quantum fluctuations, which are left out. The Curie–Weiss temperature is +0.26 K for these classical spins.", "The remaining notes are on the crystal's structure and ground state.", "The magnetic order is undecided, since the lowest states are too close to rank with confidence.", "The gap depends on the order: in r²SCAN and on the same k-points, another state, with opposed spins and no net moment, has a gap that is 0.06 eV wider.", "The ground state's band edges weren't searched for again with spin–orbit coupling, so its gap with that may be too wide."]}, "run_times": {"this_property": ["r²SCAN single point, 14 runs (spin-polarised): from 24 s (44 atoms, 18 k-points) to 57 s (88 atoms, 15 k-points) on 16 vCPUs (AMD EPYC), summing to 9.6 min.", "UppASD, classical Heisenberg Monte Carlo temperature scan with the model's ground state (4 spins and 20 couplings per cell, supercells of some thousands of spins): 57 s on 16 vCPUs (AMD EPYC).", "Together these used 2.8 vCPU-hours."]}}